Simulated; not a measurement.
{"step": "Rh(EtCp)(CO)2* + O* → Rh(cyclo[C(CHCH3)CHCHCHCH])(CO)2* + OH*", "abbreviations": {"EtCp": "ethylcyclopentadienyl, C7H9"}, "face": "Rh(111)", "about": "Part of a network of reactions for the thermal atomic layer deposition of Rh on itself. The slab was cut from the crystal at rev-vdW-DF2's lattice (a = 3.811 Å), and is 6.6 Å thick, with its lowest 50% of atoms held. In rev-vdW-DF2's tests of this slab with Cl, CO and an adatom, a finer k-mesh than the energies' moved an energy of adsorption by up to 0.01 eV (0.6%), a wider cell (where the site was the same) by 0.04 eV (2.1%), and more held layers by 0.06 eV (3.0%), where the percentages are of those energies' mean size. The clean slab has no moment in rev-vdW-DF2, but r²SCAN+rVV10 has a magnetic state that is 3 meV an atom lower, which isn't used.", "method": "Plane-wave PAW DFT in our DFT code. rev-vdW-DF2 made the structures and vibrations, from starts that learned potentials proposed, and r²SCAN+rVV10, optB88-vdW and RPBE are single points on those structures. optB88-vdW is close kin to rev-vdW-DF2, so their agreement shows little, and RPBE has no dispersion, so it binds large fragments too weakly. A star marks what is adsorbed. Each fragment is alone in its cell on a clean face, where a film that grows is crowded and rough. Energies are electronic, with no zero-point energy unless they say so. The slab is Rh100, with its lowest 50 atoms held, in a cell of 1.57 nm² by 25 Å, with a dipole correction. Its k-mesh is 2×2 shifted for structures and 3×3 for energies, which are extrapolated from a Gaussian smearing of 0.2 eV. Each energy had a search for lower electronic states. rev-vdW-DF2's also tested for a magnet, and the other methods have spin only where it found one. Wavenumbers are with the slab held still, so by the reduced mass the stretch of a bond to one of its atoms is too low, by up to about half where that atom is much the lighter. Reactants and products are each at their lowest found, and apart, from runs that aren't among those timed here. For a metal complex that any cycle doses, a whole silane, H2, O2, O3 and N2O, that is only among the forms in which it lands from the gas. Atoms count as bonded within 1.22 times the sum of their covalent radii plus 0.1 Å, and hollows of different stacking aren't told apart.", "search": "The learned potential PET-MAD began 18 scans and 40 guesses with the bonds half made, and refined the lowest, which it also tried at 24 other places. Another learned potential climbed from 32 copies of the lowest tops. DFT tried 3 of the lowest paths, and a lower one may exist. Moves between sites and conformers are taken to be faster than the step. One calculator jumped between all these structures, which is the likely cause of any warning on its trajectory's energy.", "known_errors": ["Against 15 barriers of small molecules on Ru, Rh, Ir and NiAl, derived from measurements (three are those of functionals that match molecular beams, one of them RPBE), the mean absolute error was 0.41 eV (46% of the mean size) in rev-vdW-DF2, 0.50 (55%) in r²SCAN+rVV10, 0.35 (39%) in optB88-vdW and 0.16 (18%) in RPBE. On average rev-vdW-DF2 put the 7 from the gas 0.56 eV (77%) too low, the 5 splittings on the surface 0.29 eV (31%) too low and the 3 recombinations 0.28 eV (22%) too high. In rev-vdW-DF2, 29 differences between them of over 0.2 eV (0.87 on average) were 58% off, and 86% had the right sign. So rev-vdW-DF2 missed our pass mark (0.2 eV and 25%, with differences under 50% off and 85% right in sign). RPBE met it. Trends between faces are barely tested. No measured case had a halogen, a precursor or a large ligand, or was on Mo or a silicide.", "In all 26 whole reactions that were checked against tabulated enthalpies (of metal halides, carbonyls and RuO₄), all four methods put the way from the gaseous precursor to the film too far uphill, by a mean 1.6 to 1.9 eV a molecule (47% to 57% of the mean size). Their spread doesn't show this error, and how it's shared among the steps is unknown.", "A random 162 steps were searched again on PET-MAD alone, about three times as hard and from another seed. In rev-vdW-DF2 its top was over 0.1 eV lower (about 14% of a typical barrier) in 24, and that much higher in 11. Only 10 of the lower ones were converged saddles that lead to the products, and those were at most 0.5 eV lower.", "As a test of the program alone, VASP made r²SCAN+rVV10 single points on the same structures for 1099 steps of smaller fragments without spin. Its barriers differed from our DFT code's by a mean 0.004 eV (0.6% of their mean size), and by at most 0.03."], "outcome": "The top is a saddle that was converged on DFT's forces, with a negative curvature along its mode. DFT relaxations from its two sides gave the structures before and after it. Those could stop at 0.05 eV/Å, so either may be a shelf and no true minimum.", "top_above_the_reactants_eV": {"rev-vdW-DF2": 0.93, "r²SCAN+rVV10": 0.99, "optB88-vdW": 0.96, "RPBE": 1.02, "range": "0.09 eV, 9% of their mean size (0.06 eV without RPBE)"}, "reaction_energy_eV": {"r²SCAN+rVV10": -0.79, "optB88-vdW": -0.31, "RPBE": 0.37, "signs": "differ, but only by RPBE's"}, "rates": {"about": "By transition-state theory, at kT/h over the highest in free energy of the top and the two sides, with no tunnelling, diffusion or count of equivalent paths. Where two fragments meet, a constant is per site, and is to be multiplied by both coverages. The adsorbate's atoms vibrate harmonically on a rigid slab, with imaginary modes and those under 50 cm⁻¹ raised to that, which understates the entropy of what is loosely bound.", "°C": [200, 300, 400], "forward": {"rev-vdW-DF2_zero_point_change_to_the_top_eV": -0.16, "rev-vdW-DF2_prefactor_over_the_top_at_300_°C_per_s": "5.9e+12", "log10_rate_constant_per_s": {"rev-vdW-DF2": [4.5, 6.0, 7.1], "r²SCAN+rVV10": [3.9, 5.5, 6.6], "optB88-vdW": [4.2, 5.8, 6.9], "RPBE": [3.5, 5.2, 6.4], "range": [1.0, 0.8, 0.7], "range_without_RPBE": [0.6, 0.5, 0.5]}}, "backward": {"rev-vdW-DF2_zero_point_change_to_the_top_eV": -0.07, "rev-vdW-DF2_prefactor_over_the_top_at_300_°C_per_s": "7.0e+13", "log10_rate_constant_per_s": {"rev-vdW-DF2": [-0.9, 1.7, 3.5], "r²SCAN+rVV10": [-4.5, -1.2, 1.0], "optB88-vdW": [1.1, 3.3, 4.9], "RPBE": [7.5, 8.7, 9.5], "range": [12.0, 9.9, 8.5], "range_without_RPBE": [5.6, 4.5, 3.9]}}}, "in_rev-vdW-DF2": {"apart": {"Rh(EtCp)(CO)2*": "Rh to 3 Rh; C to 1 Rh (×2)", "O*": "O to 3 Rh", "Rh(cyclo[C(CHCH3)CHCHCHCH])(CO)2*": "Rh to 3 Rh; C to 1 Rh (×6); C to 3 Rh", "OH*": "O to 3 Rh"}, "along_the_path": {"before": {"eV_against_the_top_on_the_structures_mesh": -0.67, "parting_C6–H8_Å": 1.1, "forming_H8–O22_Å": 2.06, "bonded": "Rh to 3 Rh; C to 1 Rh (×2); O to 3 Rh"}, "top": {"eV_against_the_top_on_the_structures_mesh": 0.0, "parting_C6–H8_Å": 1.44, "forming_H8–O22_Å": 1.15, "bonded": "Rh to 3 Rh; C to 1 Rh (×2); O to 3 Rh"}, "after": {"eV_against_the_top_on_the_structures_mesh": -0.08, "parting_C6–H8_Å": 1.84, "forming_H8–O22_Å": 1.0, "bonded": "Rh to 3 Rh; C to 1 Rh (×2); O to 3 Rh"}}, "at_the_top": {"bonds_to_the_slab_Å": {"Rh1–Rh(s)": [2.63, 2.73, 2.78], "C18–Rh(s)": [1.91], "C20–Rh(s)": [1.94], "O22–Rh(s)": [2.07, 2.09, 2.1]}, "own_bonds_Å": {"C2–C6": 1.51, "C6–C9": 1.41, "Rh1–C10": 2.28, "C9–C10": 1.46, "Rh1–C12": 2.19, "C10–C12": 1.42, "Rh1–C14": 2.2, "C12–C14": 1.44, "Rh1–C16": 2.37, "C9–C16": 1.45, "C14–C16": 1.42, "Rh1–C18": 2.13, "C18–O19": 1.18, "Rh1–C20": 2.07, "C20–O21": 1.18, "H8–O22": 1.15}, "bader_charge_e": -0.63, "bader_charges_e": {"Rh1": 0.4, "C2": 0.03, "C6": -0.11, "C9": -0.02, "C10": -0.08, "C12": -0.07, "C14": -0.08, "C16": -0.09, "C18": 0.84, "O19": -1.11, "C20": 0.82, "O21": -1.1, "O22": -0.92}, "work_function_eV": {"clean": 5.42, "with_it": 4.64}, "d_band_centre_of_the_bonded_atoms_when_clean_eV": -1.77, "largest_move_of_a_slab_atom_Å": 0.21, "wavenumbers_cm-1": "949i 37 50 54 63 77 104 126 135 139 151 208 216 226 243 261 300 310 322 346 367 402 430 438 445 466 507 561 570 624 663 778 801 818 828 885 890 909 982 1015 1024 1035 1045 1060 1098 1174 1195 1254 1304 1335 1361 1366 1405 1427 1431 1534 1784 1801 2908 2958 3007 3018 3124 3135 3140 3162", "structure_Å": "Rh1 0.00 0.00 2.30; C2 -4.44 -1.06 3.66; H3 -4.52 -1.66 4.58; H4 -4.23 -1.75 2.83; H5 -5.43 -0.62 3.47; C6 -3.39 0.01 3.79; H7 -3.65 0.90 4.37; H8 -3.54 0.61 2.49; C9 -2.02 -0.33 3.83; C10 -0.93 0.50 4.32; H11 -1.04 1.53 4.65; C12 0.24 -0.28 4.47; H13 1.18 0.02 4.92; C14 -0.04 -1.56 3.86; H15 0.65 -2.40 3.79; C16 -1.39 -1.57 3.42; H17 -1.89 -2.41 2.94; C18 2.04 -0.56 2.06; O19 2.84 -0.70 2.92; C20 0.53 1.99 2.11; O21 0.81 2.80 2.92; O22 -3.75 0.90 1.40; Rh(s) 1.68 -0.67 0.19; Rh(s) 0.30 1.72 0.20; Rh(s) -1.06 -0.70 0.00; Rh(s) -3.75 -0.68 0.03; Rh(s) -5.14 1.70 0.05; Rh(s) -2.40 1.70 0.04"}}, "notes": ["Whatever has over nine atoms other than H is in a wider cell than the rest. Each energy is taken against its own cell's clean slab."], "doubts": ["Some of these results are doubtful; see the notes after them."], "notes_on_the_results": {"doubts": ["Rh(cyclo[C(CHCH3)CHCHCHCH])(CO)2* has a ligand that touches its Rh only by another atom than the usual C, which is 2.74 Å away.", "Rh(cyclo[C(CHCH3)CHCHCHCH])(CO)2* has a ring that lies on the slab, and holds its Rh by only one carbon, so it's well on the way to splitting."]}, "run_times": ["a search for a fragment's poses with the learned potential PET-MAD (121 atoms): 2,122 s on 16 vCPUs (AMD EPYC).", "a search for a step's saddles with the learned potential PET-MAD (122 atoms): 2,456 s on 16 vCPUs (AMD EPYC).", "rev-vdW-DF2 search for a saddle and its ends in our DFT code, with the learned potential PET-MAD choosing the steps (122 atoms): 1,608 s on 16 vCPUs (AMD EPYC).", "rev-vdW-DF2 relaxation of a slab in our DFT code (100 atoms): 59 s on 16 vCPUs (AMD EPYC).", "rev-vdW-DF2 single point on a slab in our DFT code, with a search for lower electronic states, 3 runs (100 to 122 atoms): 37 to 1,079 s each on 16 vCPUs (AMD EPYC).", "r²SCAN+rVV10 single point on a slab in our DFT code, with a search for lower electronic states, 2 runs (100 to 122 atoms): 352 to 1,230 s each on 16 vCPUs (AMD EPYC, Intel Xeon).", "optB88-vdW single point on a slab in our DFT code, with a search for lower electronic states, 2 runs (100 to 122 atoms): 75 to 109 s each on 16 vCPUs (AMD EPYC).", "RPBE single point on a slab in our DFT code, with a search for lower electronic states, 2 runs (100 to 122 atoms): 57 to 94 s each on 16 vCPUs (AMD EPYC).", "searches for saddles and their ends with a learned potential, and not DFT (122 atoms): 28 s on one shared H100.", "rev-vdW-DF2 force constants of an adsorbate by finite differences in our DFT code, 4 runs (122 atoms): 1,113 to 2,184 s each on 16 vCPUs (AMD EPYC)."]}